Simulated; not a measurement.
{"formula": "Y3BiRu4O14", "space_group": "R-3m", "property": "Bader charges", "method": {"name": "r²SCAN, with Bader's analysis of the density", "program": "our DFT code", "known_error": "In our tests on over 100 crystals, our DFT code's and VASP's mean charges of an element differed by 0.01 e in the median, and by about 0.3 e at most, in perchlorates, where our DFT code's match a calculation with all the electrons."}, "notes": ["Sites are numbered by element in the order of the structure's list, and are given only where an element's atoms differ by 0.05 e or more.", "A Bader charge is not an oxidation state: in a salt it's usually smaller, and in an alloy it also counts how the atoms share the space.", "Our own script averages the atoms' charges, and gives any maximum of the density on a bond between two like atoms of a non-metal or metalloid to those atoms.", "The values leave out spin–orbit coupling.", "The remaining notes are on the crystal's structure and ground state.", "The magnetic orders were compared without spin–orbit coupling, which is strong on Ru, and can change which is lowest.", "r²SCAN can choose the wrong magnetic order, or give one to a crystal that really has none."], "caution": "The crystal's structure or ground state is in some doubt; see the notes after the results.", "values": {"mean_charges_e": {"Y": 2.27, "Bi": 2.01, "Ru": 1.89, "O": -1.17}, "charges_of_unlike_sites_e": {"O1": -1.41, "O2": -1.12, "O3": -1.14}, "mean_basin_volumes_Å3": {"Y": 12.1, "Bi": 16.1, "Ru": 11.1, "O": 12.0}}, "structure": {"cell": {"a": 7.222, "c": 17.611}, "sites": [["Y", "9d", 0.5, 0, 0.5], ["Bi", "3a", 0, 0, 0], ["Ru", "3b", 0, 0, 0.5], ["Ru", "9e", 0.5, 0, 0], ["O", "6c", 0, 0, 0.129], ["O", "18h", 0.1377, 0.8623, 0.6956], ["O", "18h", 0.1402, 0.8598, 0.4453]], "relaxed_in": "r²SCAN", "starting_structure": "a calculated one from the Materials Project"}, "ground_state": {"method": "r²SCAN", "program": "our DFT code", "energy_above_hull_meV_per_atom": 4, "magnetic_order": "antiferromagnetic"}, "notes_on_the_results": {"notes": ["The remaining notes are on the crystal's structure and ground state.", "One compound that might be among its lowest competing phases, Bi₁₅Ru₁₆O₅₅ (from the Materials Project, space group Cm, with 172 atoms in its primitive cell), went uncalculated, so the energy above the hull may be too low.", "In its magnetic order, a distortion shifts atoms by up to 0.06 Å, which is averaged out in the structure that is given.", "The ground state's band edges weren't searched for again with spin–orbit coupling, so its gap with that may be too wide.", "Without a U, the gap in r²SCAN of a compound with moments on an open d shell can be several times too narrow."]}, "run_times": {"this_property": ["Our DFT code, r²SCAN single point with Bader charges (44 atoms, 216 k-points, spin-polarised): 6.8 min on 16 vCPUs (AMD EPYC)."]}}